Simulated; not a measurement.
{"formula": "BaNi6As2", "space_group": "P4/mmm", "property": "magnetic ground state among collinear orders", "method": {"name": "r²SCAN", "program": "dft", "known_error": "On metals of V to Ni other than oxides and halides in our tests, it told rightly whether a magnet has a net moment or is an antiferromagnet in 82 of 96, made strong magnets' net moments 14% too large on average, and gave moments to 13 of 22 that have no magnetic order. Its competing phases and elements may have used any of our builds. Put on one zero, their energies agreed within 0.13 meV per atom in nine of ten, but about one magnetic run in fifty ended in another state."}, "notes": ["The moments are spins alone, and a site's is that within a sphere whose radius is about 0.4 of its atom's shortest bond.", "A label such as Ni1 counts that element's sites, in the structure's order.", "Moments that are too large can reverse the polarisation's sign, as they do in iron.", "In our tests r²SCAN made most magnetic metals' net moments too large, a few by over half. A weak moment can be several times too large, and even a large one may not be real."], "caution": "Some of these results are doubtful; see the notes after them.", "structure": {"cell": {"a": 4.014, "c": 8.825}, "sites": [["Ba", "1a", 0, 0, 0], ["Ni", "1b", 0, 0, 0.5], ["Ni", "1d", 0.5, 0.5, 0.5], ["Ni", "4i", 0, 0.5, 0.3467], ["As", "2h", 0.5, 0.5, 0.2146]], "relaxed_in": "r²SCAN", "starting_structure": "a calculated one from the Alexandria database"}, "values": {"magnetic_order": "ferromagnetic", "kind_of_order_is_decided_in_this_method": false, "net_moment_μB_per_formula_unit": 1.98, "magnetisation_T": 0.16, "site_moments_μB": {"Ni1": 0.87, "Ni2": 0.18, "Ni3": 0.27}, "spin_polarisation_at_fermi_level_percent": -21, "list_of_orders": [{"order": "parallel spins", "energy_meV_per_magnetic_atom": 0}, {"order": "spins opposed in none of the Ni1–Ni1 pairs at 4.01 Å and all of the Ni3–Ni3 pairs at 6.12 Å", "energy_meV_per_magnetic_atom": 2.6}, {"order": "spins opposed in 1/4 of the Ni1–Ni1 pairs at 4.01 Å and none of the Ni3–Ni3 pairs at 6.12 Å (0.2 to 0.9 μB on only 4/5 of the Ni)", "energy_meV_per_magnetic_atom": 16.9}]}, "ground_state": {"method": "r²SCAN", "program": "dft", "energy_above_hull_meV_per_atom": 83}, "notes_on_the_results": {"notes": ["By their coarse meshes of k-points, the list's energies can be several meV off.", "The polarisation is averaged over about 0.1 eV, and is negative since it favours the minority spin.", "The magnetic order is undecided, since the lowest states are too close to rank with confidence. One of them has opposed spins and no net moment, and the values are for another.", "This is the lowest state found from eight collinear starts. The list's distances and energies, per magnetic atom, are from rougher runs with fewer k-points, on the structure relaxed from parallel spins. With the full k-points, and relaxed only where that promised a gain, the best other state lies 3.7 meV per magnetic atom higher. The list leaves out further states, from +27 up. The atoms that count as magnetic here are 1/6 of the Ni."]}}